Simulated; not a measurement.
{"formula": "NiPdSi", "space_group": "P-62m", "property": "surface energy and work function", "of": {"face": "(0 0 0 1)", "terminations": ["Ni3Si2, with Pd3Si at 1.75 Å beneath it as cut", "Pd3Si, with Ni3Si2 at 1.75 Å beneath it as cut"]}, "method": {"name": "r²SCAN on a slab", "program": "dft", "known_error": "In our r²SCAN tests, work functions were 0.2 eV too low on average and up to 0.7 (37 faces of 16 crystals), and five elements' mean surface energies within 21% of measurement; compounds' are untested."}, "notes": ["The slab has no spin, so any moment that Ni would take up at the face is left out.", "The surface stress is rough: in our test on one face of a metal, it went from 0.8 to 1.9 N/m with the mesh and the thickness.", "The cut breaks 28.2 Ni–Pd (2.74 to 2.76 Å), 18.8 Pd–Si (2.55 Å) and 9.4 Ni–Si (2.33 Å) bonds per nm², for the two new faces together.", "The slab's two sides differ, so its energy and stress are their means, and any pair of numbers is in the order of the terminations.", "The slab is bare and stoichiometric. A learned potential (PET-OMat) chose its cut and starting positions, from which r²SCAN relaxed it, with its middle held. A reconstruction may have been missed, and no other thickness was tried.", "The remaining notes are on the crystal's structure and ground state.", "A real form can lie above another if it is made at high pressure or temperature. DFT can also misrank two forms, as r²SCAN puts rutile above anatase, and hcp Co above bcc."], "caution": "The crystal's structure or ground state is in some doubt; see the notes after the results.", "values": {"mean_surface_energy_J_per_m2": 1.97, "work_function_eV": [4.83, 4.74], "mean_tensile_surface_stress_averaged_over_directions_N_per_m": 1.6, "outer_atoms_move_out_from_slab_middle_A": [{"Ni": -0.08, "Si": 0.01}, {"Pd": -0.12, "Si": -0.04}]}, "structure": {"cell": {"a": 6.07, "c": 3.507}, "sites": [["Ni", "3f", 0.2523, 0, 0], ["Pd", "3g", 0.5989, 0, 0.5], ["Si", "1b", 0, 0, 0.5], ["Si", "2c", "1/3", "2/3", 0]], "relaxed_in": "r²SCAN", "starting_structure": "a calculated one from the Materials Project", "slab": {"atoms": 27, "thickness_A": 10.5, "surface_cell": {"a": 6.07, "b": 6.07, "gamma": 120.0}}}, "ground_state": {"method": "r²SCAN", "program": "dft", "energy_above_hull_meV_per_atom": 41, "magnetic_order": "none"}, "notes_on_the_results": {"notes": ["The remaining notes are on the crystal's structure and ground state.", "The crystal lies 41 meV per atom above another structure of this formula, one built by analogy with a form of NiPdGe, in space group P4/nmm."]}, "run_times": {"this_property": ["The learned potential PET-OMat, first guess at the structure, which DFT may not use (9 atoms): 9 s on 4 vCPUs (AMD EPYC).", "The learned potential PET-OMat, screening and relaxations of candidate slabs, 3 runs (at most 112 atoms): from 24 s (1 face) to 4.9 min (11 faces) on 16 vCPUs (AMD EPYC), summing to 6.0 min.", "r²SCAN relaxation in a fixed cell (45 atoms, 36 k-points, cell with vacuum, 5 steps): 1.8 min on 16 vCPUs (AMD EPYC).", "r²SCAN single point (45 atoms, 64 k-points, cell with vacuum): 1.9 min on 16 vCPUs (AMD EPYC).", "r²SCAN single point, 2 runs (9 atoms): 73 s (1,856 k-points) and 4.5 min (1,872 k-points) on 4 vCPUs (Intel Xeon).", "r²SCAN relaxation in a fixed cell, 2 runs (27 atoms, cell with vacuum, 4 steps): 19 s (36 k-points) and 37 s (66 k-points) on 16 vCPUs (AMD EPYC).", "r²SCAN single point, 2 runs (27 atoms, cell with vacuum): 18 s (81 k-points) and 47 s (144 k-points) on 16 vCPUs (AMD EPYC).", "r²SCAN single point (9 atoms, 1,539 k-points): 32 s on 4 vCPUs (AMD EPYC).", "Together these used 3.5 vCPU-hours.", "These runs were for 3 cuts of its faces together."]}}